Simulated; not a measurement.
{"formula": "Sc2AgSn", "space_group": "P4/mmm", "property": "orbital make-up of the electronic states", "method": {"name": "r²SCAN, with Löwdin's projections of the states", "program": "our DFT code", "known_error": "In our tests on 61 crystals, our DFT code and VASP agreed within 0.05 eV on a centre and 1 point on a share nine times in ten, but another choice of orbitals often changes a share by 10 to 60% of itself, and typically moves a centre by 0.1 eV, or by 0.3 for an early metal's d and 0.7 for a metal's p."}, "notes": ["Our DFT code projects the states on free atoms' orbitals, made orthogonal by Löwdin's method, and our own script averages over energy, so counts and shares are approximate.", "A shell's centre is the mean energy of the middle 80% of its filled states, over all its element's atoms, and its marks are the means around their 10% and 90% points. Its count includes its share of the bonds, so a formally empty shell has one too.", "Energies are from the Fermi level, and states are counted down to −12 eV, or −17 for Sc 3d, Sn 5s and Sn 5p. A shell may have gaps between its marks, so its centre is a mean and needn't be a level. Weight in a distant band can pull a mark far out, and the centre too.", "Densities of states are of both spins, and are converged to about 5%, except beside narrow peaks and in dips. Those at the Fermi level are averaged over about 0.1 eV, so beside a steep edge they take in its tail.", "The rest of the states lies in shells that aren't named, such as most elements' outer s, or in no orbital, as between the atoms. Most metals' empty p shells aren't projected on, so their neighbours' counts and shares take in part of that weight.", "The d shell of Sc is wide enough to take in part of the neighbours' states, so its weight in the filled states and at the Fermi level can be too high.", "These states are calculated without spin–orbit coupling, which would split Sn 5p.", "The remaining notes are on the crystal's structure and ground state.", "r²SCAN can give a metal moments that are too large, or that the real one lacks, and can choose the wrong order."], "caution": "The crystal's structure or ground state is in some doubt; see the notes after the results.", "structure": {"cell": {"a": 4.609, "c": 4.001}, "sites": [["Sc", "2e", 0, 0.5, 0.5], ["Ag", "1a", 0, 0, 0], ["Sn", "1c", 0.5, 0.5, 0]], "relaxed_in": "r²SCAN", "starting_structure": "a calculated one from the Alexandria database"}, "values": {"filled_shells": {"Sc 3d": {"electrons_per_atom": 1.9, "centre_eV": -1.7, "lower_mark_eV": -5.2, "upper_mark_eV": -0.2}, "Ag 4d": {"electrons_per_atom": 9.8, "centre_eV": -5.18, "lower_mark_eV": -5.4, "upper_mark_eV": -4.5}, "Sn 5s": {"electrons_per_atom": 1.5, "centre_eV": -7.88, "lower_mark_eV": -8.9, "upper_mark_eV": -3.9}, "Sn 5p": {"electrons_per_atom": 3.4, "centre_eV": -2.71, "lower_mark_eV": -5.2, "upper_mark_eV": -0.9}}, "states_at_the_fermi_level_per_eV_per_atom": 0.67, "mean_states_per_eV_per_atom_in_ranges_from_the_fermi_level": {"−1.5 to 0 eV": 0.59, "−0.3 to 0 eV": 0.57, "0 to 0.3 eV": 0.67, "0 to 1.5 eV": 0.83}, "shares_at_the_fermi_level_percent": {"Sc 3d": 75, "Sn 5p": 8, "Ag 4d": 3, "the rest": 14}, "states_at_the_fermi_level_per_eV_per_atom_of_its_element": {"Sc 3d": 1.0, "Ag 4d": 0.068, "Sn 5s": 0.007, "Sn 5p": 0.22}}, "ground_state": {"method": "r²SCAN", "program": "our DFT code", "energy_above_hull_meV_per_atom": 86, "magnetic_order": "antiferromagnetic", "kind_of_order_is_decided_in_this_method": false}, "notes_on_the_results": {"notes": ["Within 1.5 eV of the Fermi level the density of states, per eV and atom and averaged over about 0.1 eV, is highest (1.24) at the upper end of that range. Within 1.5 eV of the Fermi level it is lowest (0.50) at −0.60 eV.", "The remaining notes are on the crystal's structure and ground state.", "The magnetic order is undecided, since the lowest states are too close to rank with confidence."]}, "run_times": {"this_property": ["Our DFT code, r²SCAN single point with density of states (8 atoms, 320 k-points, 1,568-point k-mesh for the density of states, spin-polarised): 20 s on 16 vCPUs (Intel Xeon)."]}}